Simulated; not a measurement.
{"formula": "RbTiBr5", "space_group": "Imm2", "property": "refractive index and optical absorption", "method": {"name": "r²SCAN+rVV10 by independent particles, moved to HSE06's gap, without excitons, local fields, phonons or spin–orbit coupling", "program": "dft", "known_error": "In our tests on 54 crystals with direct gaps over 1.2 eV, it missed the refractive index measured below the gap by 3% on average, while Abbe numbers were about a quarter too high, and absorption near the edge was often only half the measured."}, "notes": ["The onsets share the error of HSE06's gap. We have no test on such crystals, and in our tests on other compounds of early transition metals HSE06 was usually wider than the measured gap, mostly an edge of absorption, by 0.4 to 1.0 eV.", "The remaining notes are on the crystal's structure and ground state.", "The gap of a halide in r²SCAN+rVV10 is typically 25 to 35% too narrow, by our tests."], "structure": {"cell": {"a": 8.399, "b": 10.602, "c": 6.405}, "sites": [["Rb", "2a", 0, 0, 0], ["Ti", "2b", 0, 0.5, 0.0091], ["Br", "2b", 0, 0.5, 0.6405], ["Br", "4c", 0.2043, 0, 0.5166], ["Br", "4d", 0, 0.2984, 0.1847]], "relaxed_in": "r²SCAN+rVV10", "starting_structure": "a calculated one from the Alexandria database"}, "values": {"refractive_index_at_long_wavelengths": 1.83, "electronic_permittivity": 3.35, "refractive_index_at_589_nm": 1.94, "refractive_index_at_589_nm_by_polarisation": {"along a": 2.02, "along b": 1.89, "along c": 1.9}, "birefringence_at_long_wavelengths": 0.102, "birefringence_at_589_nm": 0.137, "abbe_number": 8.6, "onset_of_direct_absorption_at_1_per_μm_eV": 3.02, "onset_above_band_gap_eV": 0.1, "onset_of_direct_absorption_at_10_per_μm_eV": 3.24, "direct_absorption_at_589_nm_per_μm": 0, "efficiency_of_an_ideal_solar_cell_0.5_μm_thick_by_direct_absorption_percent": 4.3}, "ground_state": {"method": "r²SCAN+rVV10", "program": "dft", "energy_above_hull_meV_per_atom": 120, "magnetic_order": "none"}, "notes_on_the_results": {"notes": ["Every transition is moved up by 0.94 eV, which makes the least direct gap 2.99 eV, as in HSE06. The band gap in HSE06 is 2.92 eV, and without phonons nothing is absorbed between the two.", "The transition across r²SCAN+rVV10's least direct gap, at Γ, is weak: its Kane energy 2|p|²/m is 0.09 eV, as a mean over polarisations (0.00 along a, 0.16 along b and 0.12 along c). That is summed over the 2 transitions within about 0.03 eV of the lowest. The first transition at that point whose mean Kane energy is 1 eV or more lies 1.66 eV higher.", "The polarisations' onsets lie close together: their spread, from where one reaches 1 per μm to where all do, is 0.07 eV.", "Up to 10 eV, the mean ε₂, smoothed by 0.1 eV, has 6 peaks, of which the lowest in energy and the most prominent are 3.1 at 3.9 eV, 3.2 at 4.8 eV, 2.4 at 6.4 eV and 2.2 at 7.0 eV.", "Sunlight (AM1.5G) offers 2.3 mA/cm² above the band gap of 2.92 eV, of which a film 500 nm thick on a mirror, with no reflection at its front, absorbs 1.8 by direct transitions. With only the radiative loss of a perfect absorber with that gap, a film's efficiency would be 4.3%."]}, "run_times": {"this_property": ["HSE06 single point with band energies (7 atoms, 45 k-points, bands at 5 k-points): 28 s on 16 vCPUs (Intel Xeon).", "r²SCAN+rVV10 single point with independent-particle optics (7 atoms, 72 k-points, 36-point k-mesh for the optics, 81 bands, k·p interpolation between the k-points): 47 s on 4 vCPUs (Intel Xeon).", "r²SCAN+rVV10 single point with independent-particle optics (7 atoms, 72 k-points, 1 k-point for the optics, 21 empty bands): 41 s on 4 vCPUs (Intel Xeon).", "Together these used 13 vCPU-minutes."]}}